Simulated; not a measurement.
{"property": "hyperfine couplings of a paramagnetic defect, as ESR and ENDOR would see them", "host": "rutile GeO₂", "formula": "GeO2", "defect": "Co on a site of Ge", "symbol": "Co_Ge", "charge": -2, "spin_S": "3/2", "method": "Every coupling is calculated by DFT, and not measured, in the plane-wave PAW program VASP 6.6.1 (a patched build), with the tensors as in Szász, Hornos, Marsman and Gali (Phys. Rev. B 88, 075202). Each is under its method's name: the screened hybrid HSE06; DD-PBE0, an unscreened hybrid with a share of 1/ε∞ = 0.249 of exact exchange (with ε∞ from r²SCAN in our DFT code); the meta-GGA r²SCAN; or the GGA PBEsol. With less exact exchange a trapped carrier tends to spread further. The cell has 144 sites, on r²SCAN's lattice from our DFT code, with one mean-value k-point, a cutoff of 400 eV and the PAW files Co_pv, Ge_d_GW and O. The starting structure and the spin came from an earlier search over sites, shapes and spins, in r²SCAN and HSE06 in our DFT code. HSE06 relaxed it at that spin, aiming at forces under 0.05 eV/Å. Each method was then made self-consistent at that one structure and spin, from HSE06's orbitals. To show the one k-point's error, which is probably smaller in the hybrids, PBEsol was also run on a 2×2×2 Monkhorst–Pack mesh. The contact term includes VASP's perturbative term for the core's polarisation at Co and O, which VASP finds with a GGA's potential in every method. It leaves out the frozen core's polarisation at Ge. No zero-field splitting is given, since this method can't give one for spins on heavier atoms or on separate anions. The calculation is scalar-relativistic, with no spin–orbit coupling, and so has no g shift and no orbital term. It has no vibrations either. Nuclear spins, moments and abundances are from EasySpin's table, after Stone (IAEA INDC(NDS)-0658 and 0650).", "lab_check": "For transition-metal guests' own nuclei, the method missed its check against 28 measured couplings: HSE06's median error in a coupling's size was 39%, with 8 within 30%. DD-PBE0's was 39%, r²SCAN's 51% and PBEsol's 48%. Even the 16 d³ and d⁵ ions of V to Fe, which have little orbital moment, were all too small in size in HSE06, by 30 to 57%. The 5 d⁷ and d⁸ ions of Co, Ni and Cu, whose orbital term is left out, were all too large, by 15 to 216%. For nuclei other than transition-metal guests' own, the method passed its check against 73 measured couplings of 45 centres: HSE06's median error in a coupling's size was 7%, with 65 within 30%. DD-PBE0's was 7%, r²SCAN's 10% and PBEsol's 19%. HSE06's median error in 16 measured quadrupole couplings' sizes was 8%, and 58 of 71 centres had the point group of their source's model. Signs weren't checked, and many of the measured values were read from abstracts or from others' tables. Another 8 measured centres have no finished calculation.", "known_error": "In tests in HSE06 on a few centres, the largest coupling of the atom with the most spin changed by up to 7% in a cell twice as large (5 centres, in SiC, AlN, Si₃N₄ and HfO₂), by up to 3% with a higher cutoff and finer grids (9 centres), and by under 1% when relaxed further (10). In the first two of those tests, weaker couplings changed by up to 11% and 6%. All of those were at the Γ point. For five more centres in smaller cells of InGaZnO₄, In₂O₃ and ZnO, three of them at a mean-value point, the higher cutoff and finer grids changed none by over 4%. In narrower gaps the spin reaches further, and the errors are larger: for Se⁺ in Si, in PBEsol, 512 sites on a mesh changed the nearest Si's coupling by about 20%, and a weaker one by over a factor of two. Each PAW file was tested on a few small radicals or free ions, against all-electron X2C in PySCF in the same functional, with the coupling's operator by our own code. Each isotope below has VASP's error in a for the worst test with s-like spin, and for the worst with pure p or d spin, whose a comes from polarisation alone, where there was such a test. Those errors are percentages of the all-electron HSE06 value, and a positive one lies on the side away from zero. With p or d spin, much of r²SCAN's and PBEsol's difference from HSE06 in a is this error in the core's treatment, so b and the atoms' spins compare the functionals more fairly. The field gradients weren't tested in that way. Quadrupole couplings of B, Zn, Ga, Ge and In may be somewhat off. Searching 47 defects again, with three times the random moves, found a state that was over 0.1 eV lower at 5 of their 154 stable charges (3%), all in oxides.", "definitions": "Couplings are for H = S·A·I, with the state's whole spin S, and include the sign of the isotope's magnetic moment. The isotropic part a is the contact term. The axial part b is half of the dipolar principal value of largest size, so an axial tensor has a + 2b along its axis and a − b across it. At g = 2, 28.0 MHz splits a line by 1 mT. Vzz is the electric field gradient's principal value of largest size, and η is |Vxx − Vyy|/|Vzz|. In the methods other than HSE06, b and Vzz are from the principal values whose axes lie nearest to HSE06's. An atom's spin is the net spin, in electrons, of all the space that is nearer to it than to any other atom, so a vacancy's is shared among its neighbours. The parts by angular momentum are those within its PAW sphere, which misses much of a diffuse orbital and can take in some of a neighbour's. Places are in Å from the defect's middle. They and the axes are in the Cartesian frame of the primitive cell below. A small v is a vacancy.", "notes": ["In PBEsol on the mesh a level is partly filled, or a filled one lies above an empty one, so there the state isn't a gapped ground state at this spin.", "Spin lies in the d shell of Co. Except in high-spin d⁵ and octahedral d³, the missing orbital term can change its couplings by up to a factor of three, or even their sign."], "structure_in_HSE06": {"in_words": "One Co lies on a 6-fold site of Ge, with 6 O at 2.01 Å.", "atoms_as_element_x_y_z_spin": ["Co 0.00 0.00 0.00 2.72", "O -0.90 0.90 -1.56 0.04", "O -0.90 0.90 1.56 0.04", "O 0.90 -0.90 1.56 0.04", "O 0.90 -0.90 -1.56 0.04", "O -1.42 -1.42 0.00 0.04", "O 1.42 1.42 0.00 0.04"]}, "spin_on_all_atoms_by_element": {"HSE06": {"Co": 2.72, "Ge": 0.01, "O": 0.27}, "DD-PBE0": {"Co": 2.72, "Ge": 0.01, "O": 0.27}, "r²SCAN": {"Co": 2.66, "Ge": 0.02, "O": 0.32}, "PBEsol": {"Co": 2.55, "Ge": 0.03, "O": 0.42}, "PBEsol on the mesh": {"Co": 2.59, "Ge": 0.0, "O": 0.41}}, "isotopes": {"⁵⁹Co": {"I": "7/2", "γ/2π_MHz/T": 10.077, "Q_barn": 0.42, "natural_abundance_percent": 100.0, "tests_on_radicals": {"with pure d spin": {"all_electron_a_in_HSE06_MHz": -307, "VASP's_error_percent": {"HSE06": 6, "r²SCAN": 34, "PBEsol": 7}}}}, "¹⁷O": {"I": "5/2", "γ/2π_MHz/T": -5.774, "Q_barn": -0.0256, "natural_abundance_percent": 0.038, "tests_on_radicals": {"with s-like spin": {"all_electron_a_in_HSE06_MHz": -275, "VASP's_error_percent": {"HSE06": 3, "r²SCAN": 15, "PBEsol": 6}}, "with pure p spin": {"all_electron_a_in_HSE06_MHz": -58.8, "VASP's_error_percent": {"HSE06": 5, "r²SCAN": 69, "PBEsol": 19}}, "VASP's_error_in_b_in_HSE06_percent": 2}}, "⁷³Ge": {"I": "9/2", "γ/2π_MHz/T": -1.49, "Q_barn": -0.19, "natural_abundance_percent": 7.73, "tests_on_radicals": {"with s-like spin": {"all_electron_a_in_HSE06_MHz": -209, "VASP's_error_percent": {"HSE06": -3, "r²SCAN": -4, "PBEsol": 0}}, "with pure p spin": {"all_electron_a_in_HSE06_MHz": -60.2, "VASP's_error_percent": {"HSE06": -12, "r²SCAN": -18, "PBEsol": 1}}, "VASP's_error_in_b_in_HSE06_percent": -1}}}, "about_the_shells": "No symmetry was imposed on the runs. The approximate point group has those of the crystal's operations that keep the nearby atoms within 0.07 Å (0.2 Å in a flexible network, if its bonds match), and the main spins and their couplings within 15%, in HSE06 or on a mesh if one was run. Spins and tensors are averaged over it, since the supercell and its k-point often have less symmetry than the defect. Where they split like nuclei by more than that, the group found is too low. A shell is the nuclei of one element that lie about as far from the defect's middle and whose principal values match within about 5% of the largest, by symmetry or by chance. Its values are their mean, and its place, neighbours and axis are those of one of them. Only the defect's own atoms, those with the most spin and the most strongly coupled are given, and none that lies nearly as close to the defect's image in the next cell. The values are for one frozen structure, whose spin can be gathered on fewer atoms than ESR finds. A real centre that hops or tunnels between like distortions shows their average, and one on another of the host's sites may differ.", "approximate_point_group": "D2h", "shells": [{"nucleus": "⁵⁹Co", "count": 1, "role": "the defect's own and the one with the most spin in HSE06", "place_Å": "0.00 0.00 0.00", "neighbours": "6 O at 2.01 Å", "spin_on_each_atom": {"HSE06": 2.718, "DD-PBE0": 2.717, "r²SCAN": 2.658, "PBEsol": 2.55, "PBEsol on the mesh": 2.591}, "spin_in_its_sphere_in_HSE06": {"s": 0.005, "p": 0.01, "d": 2.697}, "isotropic_a_MHz": {"HSE06": -171, "DD-PBE0": -172, "r²SCAN": -150, "PBEsol": -141, "PBEsol on the mesh": -144}, "core's_part_of_a_in_HSE06_MHz": -231, "axial_b_MHz": {"HSE06": -32.8, "DD-PBE0": -32.8, "r²SCAN": -30.7, "PBEsol": -37.2, "PBEsol on the mesh": -36.2}, "principal_values_in_HSE06_MHz": [-236, -153, -123], "axis_of_b_in_HSE06": "0.00 0.00 1.00", "quadrupole_coupling_eQVzz/h_MHz": {"HSE06": -139, "DD-PBE0": -139, "r²SCAN": -130, "PBEsol": -147, "PBEsol on the mesh": -144}, "η_in_HSE06": 0.24}, {"nucleus": "¹⁷O", "count": 2, "place_Å": "-1.42 -1.42 0.00", "from_the_nearest_atom_with_the_most_spin_Å": 2.01, "neighbours": "2 Ge at 1.81 Å and 1 Co at 2.01 Å", "spin_on_each_atom": {"HSE06": 0.04, "DD-PBE0": 0.041, "r²SCAN": 0.048, "PBEsol": 0.059, "PBEsol on the mesh": 0.064}, "spin_in_its_sphere_in_HSE06": {"s": 0.007, "p": 0.027}, "isotropic_a_MHz": {"HSE06": -21.8, "DD-PBE0": -21.9, "r²SCAN": -25.1, "PBEsol": -28.2, "PBEsol on the mesh": -26.9}, "core's_part_of_a_in_HSE06_MHz": 1.25, "axial_b_MHz": {"HSE06": -1.94, "DD-PBE0": -1.94, "r²SCAN": -1.98, "PBEsol": -1.89, "PBEsol on the mesh": -2.15}, "principal_values_in_HSE06_MHz": [-25.7, -20.9, -18.9], "axis_of_b_in_HSE06": "0.71 0.71 0.00", "quadrupole_coupling_eQVzz/h_MHz": {"HSE06": 6.79, "DD-PBE0": 6.78, "r²SCAN": 6.62, "PBEsol": 6.62, "PBEsol on the mesh": 6.63}, "η_in_HSE06": 0.73}, {"nucleus": "¹⁷O", "count": 4, "place_Å": "0.90 -0.90 1.56", "from_the_nearest_atom_with_the_most_spin_Å": 2.01, "neighbours": "2 Ge at 1.81 Å and 1 Co at 2.01 Å", "spin_on_each_atom": {"HSE06": 0.04, "DD-PBE0": 0.04, "r²SCAN": 0.048, "PBEsol": 0.061, "PBEsol on the mesh": 0.064}, "spin_in_its_sphere_in_HSE06": {"s": 0.006, "p": 0.03}, "isotropic_a_MHz": {"HSE06": -17.8, "DD-PBE0": -17.8, "r²SCAN": -19.3, "PBEsol": -19.6, "PBEsol on the mesh": -19.7}, "core's_part_of_a_in_HSE06_MHz": 1.53, "axial_b_MHz": {"HSE06": -2.7, "DD-PBE0": -2.71, "r²SCAN": -2.91, "PBEsol": -3.12, "PBEsol on the mesh": -3.19}, "principal_values_in_HSE06_MHz": [-23.2, -15.5, -14.7], "axis_of_b_in_HSE06": "0.41 -0.41 0.82", "quadrupole_coupling_eQVzz/h_MHz": {"HSE06": -7.27, "DD-PBE0": -7.26, "r²SCAN": -7.03, "PBEsol": -6.82, "PBEsol on the mesh": -6.75}, "η_in_HSE06": 0.8}, {"nucleus": "¹⁷O", "count": 2, "place_Å": "-3.10 -3.10 0.00", "from_the_nearest_atom_with_the_most_spin_Å": 4.38, "neighbours": "3 Ge at 1.86 to 1.90 Å", "spin_on_each_atom": {"HSE06": 0.003, "DD-PBE0": 0.003, "r²SCAN": 0.003, "PBEsol": 0.005, "PBEsol on the mesh": 0.006}, "spin_in_its_sphere_in_HSE06": {"s": 0.001, "p": 0.001}, "isotropic_a_MHz": {"HSE06": -2.81, "DD-PBE0": -2.8, "r²SCAN": -4.04, "PBEsol": -5.99, "PBEsol on the mesh": -4.68}, "core's_part_of_a_in_HSE06_MHz": 0.02, "axial_b_MHz": {"HSE06": -0.24, "DD-PBE0": -0.24, "r²SCAN": -0.26, "PBEsol": -0.29, "PBEsol on the mesh": -0.38}, "principal_values_in_HSE06_MHz": [-3.29, -2.61, -2.52], "axis_of_b_in_HSE06": "0.71 0.71 0.00", "quadrupole_coupling_eQVzz/h_MHz": {"HSE06": 7.55, "DD-PBE0": 7.54, "r²SCAN": 7.38, "PBEsol": 7.35, "PBEsol on the mesh": 7.38}, "η_in_HSE06": 0.1}, {"nucleus": "⁷³Ge", "count": 2, "place_Å": "0.00 0.00 2.84", "from_the_nearest_atom_with_the_most_spin_Å": 2.84, "neighbours": "6 O at 1.81 to 1.93 Å", "spin_on_each_atom": {"HSE06": -0.001, "DD-PBE0": -0.001, "r²SCAN": -0.002, "PBEsol": -0.002, "PBEsol on the mesh": -0.001}, "spin_in_its_sphere_in_HSE06": {"s": -0.002}, "isotropic_a_MHz": {"HSE06": 2.25, "DD-PBE0": 2.24, "r²SCAN": 3.29, "PBEsol": 4.39, "PBEsol on the mesh": 4.09}, "axial_b_MHz": {"HSE06": -0.1, "DD-PBE0": -0.1, "r²SCAN": -0.09, "PBEsol": -0.08, "PBEsol on the mesh": -0.08}, "principal_values_in_HSE06_MHz": [2.39, 2.3, 2.05], "axis_of_b_in_HSE06": "0.00 0.00 1.00", "quadrupole_coupling_eQVzz/h_MHz": {"HSE06": -32.0, "DD-PBE0": -32.0, "r²SCAN": -29.8, "PBEsol": -28.4, "PBEsol on the mesh": -28.0}, "η_in_HSE06": 0.07}, {"nucleus": "⁷³Ge", "count": 4, "place_Å": "-2.21 -2.21 1.42", "from_the_nearest_atom_with_the_most_spin_Å": 3.43, "neighbours": "6 O at 1.81 to 1.93 Å", "spin_on_each_atom": {"HSE06": 0.002, "DD-PBE0": 0.002, "r²SCAN": 0.002, "PBEsol": 0.003, "PBEsol on the mesh": 0.002}, "spin_in_its_sphere_in_HSE06": {"s": 0.001, "p": 0.001}, "isotropic_a_MHz": {"HSE06": -1.0, "DD-PBE0": -1.01, "r²SCAN": -1.57, "PBEsol": -2.75, "PBEsol on the mesh": -1.34}, "axial_b_MHz": {"HSE06": -0.07, "DD-PBE0": -0.07, "r²SCAN": -0.07, "PBEsol": -0.08, "PBEsol on the mesh": -0.09}, "principal_values_in_HSE06_MHz": [-1.15, -0.96, -0.91], "axis_of_b_in_HSE06": "-0.48 -0.48 0.74", "quadrupole_coupling_eQVzz/h_MHz": {"HSE06": 34.1, "DD-PBE0": 34.2, "r²SCAN": 32.0, "PBEsol": 30.6, "PBEsol on the mesh": 30.6}, "η_in_HSE06": 0.55}, {"nucleus": "⁷³Ge", "count": 4, "place_Å": "2.17 -2.17 1.45", "from_the_nearest_atom_with_the_most_spin_Å": 3.4, "neighbours": "6 O at 1.81 to 1.96 Å", "spin_on_each_atom": {"HSE06": 0.002, "DD-PBE0": 0.002, "r²SCAN": 0.002, "PBEsol": 0.003, "PBEsol on the mesh": 0.002}, "spin_in_its_sphere_in_HSE06": {"s": 0.001, "p": 0.001}, "isotropic_a_MHz": {"HSE06": -0.92, "DD-PBE0": -0.92, "r²SCAN": -1.23, "PBEsol": -1.48, "PBEsol on the mesh": -0.31}, "axial_b_MHz": {"HSE06": -0.07, "DD-PBE0": -0.07, "r²SCAN": -0.07, "PBEsol": -0.08, "PBEsol on the mesh": -0.08}, "principal_values_in_HSE06_MHz": [-1.07, -0.89, -0.8], "axis_of_b_in_HSE06": "-0.71 0.71 0.01", "quadrupole_coupling_eQVzz/h_MHz": {"HSE06": -13.0, "DD-PBE0": -13.0, "r²SCAN": -12.0, "PBEsol": -11.6, "PBEsol on the mesh": -11.4}, "η_in_HSE06": 0.64}, {"nucleus": "¹⁷O", "count": 8, "place_Å": "-3.10 1.38 2.89", "from_the_nearest_atom_with_the_most_spin_Å": 4.46, "neighbours": "3 Ge at 1.87 to 1.90 Å", "spin_on_each_atom": {"HSE06": 0.002, "DD-PBE0": 0.002, "r²SCAN": 0.002, "PBEsol": 0.003, "PBEsol on the mesh": 0.003}, "spin_in_its_sphere_in_HSE06": {"p": 0.001}, "isotropic_a_MHz": {"HSE06": -0.54, "DD-PBE0": -0.54, "r²SCAN": -0.73, "PBEsol": -0.87, "PBEsol on the mesh": -0.32}, "core's_part_of_a_in_HSE06_MHz": 0.07, "axial_b_MHz": {"HSE06": -0.21, "DD-PBE0": -0.21, "r²SCAN": -0.24, "PBEsol": -0.27, "PBEsol on the mesh": -0.28}, "principal_values_in_HSE06_MHz": [-0.96, -0.35, -0.32], "axis_of_b_in_HSE06": "0.76 -0.19 -0.63", "quadrupole_coupling_eQVzz/h_MHz": {"HSE06": 8.08, "DD-PBE0": 8.07, "r²SCAN": 7.9, "PBEsol": 7.84, "PBEsol on the mesh": 7.86}, "η_in_HSE06": 0.18}], "agreement_between_methods": {"about": "Each is against HSE06. The overlap is 1 − Σ|s − s′|/Σ(|s| + |s′|) over all atoms, and is 1 where their spins are the same. The counts and the mean are over the shells above that have a principal value of 5 MHz or more in HSE06, and the mean is of the changes' sizes, in the principal value whose axis lies nearest to that of HSE06's largest. DD-PBE0 has nearly HSE06's share of exact exchange in this host, so their agreement is little test.", "DD-PBE0": {"overlap_of_the_atoms'_spins": 1.0, "shells_with_the_same_sign_of_a": "3 of 3", "same_strongest_shell": true, "mean_change_in_the_largest_principal_value_percent": 0}, "r²SCAN": {"overlap_of_the_atoms'_spins": 0.98, "shells_with_the_same_sign_of_a": "3 of 3", "same_strongest_shell": true, "mean_change_in_the_largest_principal_value_percent": 11}, "PBEsol": {"overlap_of_the_atoms'_spins": 0.94, "shells_with_the_same_sign_of_a": "3 of 3", "same_strongest_shell": true, "mean_change_in_the_largest_principal_value_percent": 15}}, "host_crystal": {"space_group": "P4_2/mnm", "primitive_cell_Å": ["0.0000 0.0000 2.8701", "4.4116 0.0000 0.0000", "0.0000 4.4116 0.0000"], "supercell_matrix": [[3, 0, 2], [-3, 2, 0], [-3, 0, 2]], "nearest_image_Å": 12.3}, "run_times": ["a rough start in PBEsol or PBEsol+U, an HSE06 relaxation, and the couplings in HSE06 and then in the three other methods, and in PBEsol on a mesh, in VASP (144 atoms): 8,615 s on 16 vCPUs (AMD EPYC)."]}